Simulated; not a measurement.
{"formula": "NbCoPt2", "space_group": "Pmmn", "property": "orbital make-up of the electronic states", "method": {"name": "r²SCAN, with Löwdin's projections of the states", "program": "our DFT code", "known_error": "In our tests on 61 crystals, our DFT code and VASP agreed within 0.05 eV on a centre and 1 point on a share nine times in ten, but another choice of orbitals often changes a share by 10 to 60% of itself, and typically moves a centre by 0.1 eV, or by 0.3 for an early metal's d and 0.7 for a metal's p."}, "notes": ["Our DFT code projects the states on free atoms' orbitals, made orthogonal by Löwdin's method, and our own script averages over energy, so counts and shares are approximate.", "A shell's centre is the mean energy of the middle 80% of its filled states, over all its element's atoms, and its marks are the means around their 10% and 90% points. Its count includes its share of the bonds, so a formally empty shell has one too.", "Energies are from the Fermi level, and states are counted down to −12 eV, or −17 for Nb 4d. A shell may have gaps between its marks, so its centre is a mean and needn't be a level. Weight in a distant band can pull a mark far out, and the centre too.", "Densities of states are of both spins, and are converged to about 5%, except beside narrow peaks and in dips. Those at the Fermi level are averaged over about 0.1 eV, so beside a steep edge they take in its tail.", "The rest of the states lies in shells that aren't named, such as most elements' outer s, or in no orbital, as between the atoms. Most metals' empty p shells aren't projected on, so their neighbours' counts and shares take in part of that weight.", "These states are calculated without spin–orbit coupling, which would split Pt 5d.", "The remaining notes are on the crystal's structure and ground state.", "r²SCAN can give a metal moments that are too large, or that the real one lacks, and can choose the wrong order."], "values": {"filled_shells": {"Nb 4d": {"electrons_per_atom": 4.2, "centre_eV": -3.42, "lower_mark_eV": -6.4, "upper_mark_eV": -0.9}, "Co 3d": {"electrons_per_atom": 7.7, "centre_eV": -2.47, "lower_mark_eV": -4.8, "upper_mark_eV": -0.9}, "Pt 5d": {"electrons_per_atom": 8.9, "centre_eV": -4.25, "lower_mark_eV": -6.3, "upper_mark_eV": -1.9}}, "states_at_the_fermi_level_per_eV_per_atom": 0.44, "mean_states_per_eV_per_atom_in_ranges_from_the_fermi_level": {"−1.5 to 0 eV": 0.74, "−0.3 to 0 eV": 0.41, "0 to 0.3 eV": 0.49, "0 to 1.5 eV": 0.74}, "shares_at_the_fermi_level_percent": {"Co 3d": 32, "Nb 4d": 28, "Pt 5d": 23, "the rest": 16}, "states_at_the_fermi_level_per_eV_per_atom_of_its_element": {"Nb 4d": 0.49, "Co 3d": 0.56, "Pt 5d": 0.2}}, "structure": {"origin_choice": 2, "cell": {"a": 4.455, "b": 5.462, "c": 4.838}, "sites": [["Nb", "2a", 0.25, 0.25, 0.1543], ["Co", "2b", 0.25, 0.75, 0.1766], ["Pt", "4e", 0.25, 0.0018, 0.6749]], "relaxed_in": "r²SCAN", "starting_structure": "a calculated one from the Alexandria database"}, "ground_state": {"method": "r²SCAN", "program": "our DFT code", "energy_above_hull_meV_per_atom": 0, "magnetic_order": "antiferromagnetic"}, "notes_on_the_results": {"notes": ["Within 1.5 eV of the Fermi level the density of states, per eV and atom and averaged over about 0.1 eV, is highest (1.20) at −1.25 eV. Within 1.5 eV of the Fermi level it is lowest (0.34) at −0.30 eV."]}, "run_times": {"this_property": ["Our DFT code, r²SCAN single point with density of states (16 atoms, 224 k-points, 1,260-point k-mesh for the density of states, spin-polarised): 84 s on 16 vCPUs (AMD EPYC)."]}}